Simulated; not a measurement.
{"step": "MoCp(CO)2(NO)* → MoCp(CO)(NO)* + CO*", "covered_by": "NH*, 16 in the cell, or 9.1 a nm²", "abbreviations": {"Cp": "cyclopentadienyl, C5H5"}, "face": "Mo(110)", "about": "Part of a network of reactions for the thermal atomic layer deposition of Mo on itself. The slab was cut from the crystal at rev-vdW-DF2's lattice (a = 3.149 Å), and is 6.7 Å thick, with its lowest 50% of atoms held. In rev-vdW-DF2's tests of this slab with Cl, CO and an adatom, a finer k-mesh than the energies' moved an energy of adsorption by up to 0.03 eV (1.5%), a wider cell (where the site was the same) by 0.02 eV (0.8%), and more held layers by 0.02 eV (0.9%), where the percentages are of those energies' mean size. ", "method": "Plane-wave PAW DFT in our DFT code. rev-vdW-DF2 made the structures and vibrations, from starts that learned potentials proposed, and r²SCAN+rVV10, optB88-vdW and RPBE are single points on those structures. optB88-vdW is close kin to rev-vdW-DF2, so their agreement shows little. RPBE has no dispersion, so it binds large fragments too weakly, to the slab and to each other. A star marks what is adsorbed. Energies are electronic, with no zero-point energy unless they say so. PET-MAD ran with D3 dispersion. The slab is Mo100, with its lowest 50 atoms held, in a cell of 1.75 nm² by 25 Å, with a dipole correction. Its k-mesh is 2×2 shifted for structures and 3×3 for energies, which are extrapolated from a Gaussian smearing of 0.2 eV. Each energy had a search for lower electronic states. rev-vdW-DF2's also tested for a magnet, and the other methods have spin only where it found one. In a bond or a structure the slab's atoms are marked (s) and the layer's (l), and z is from the slab's highest atom under the layer alone. Atoms count as bonded within 1.22 times the sum of their covalent radii plus 0.1 Å, and hollows of different stacking aren't told apart. Wavenumbers are with the slab held still, so by the reduced mass the stretch of a bond to one of its atoms is too low, by up to about half where that atom is much the lighter. The layer is held still too, so the stretch of a heavy atom's bond to one of its light atoms can be several times too low. The layer's copies are spectators, and whatever the equation names is added to them. Every structure has that same count, which stay whole on the slab but are arranged anew, and its energy is taken against the layer alone, as its own search arranged it, which needn't be the lowest way. What is added can squeeze the spectators into the rest of a small cell, which can cost more than on a wide face at this coverage. Only a metal atom that is added, bare or in a complex, may bond to spectators, and not if one of its ligands is their like. Any other bond to one counts as another species, and so as another step. Whether such a layer would form, or last at a process's temperature, isn't tested here. Each reactant and product is at its lowest found, in a cell of its own with the whole layer. But MoCp(CO)2(NO)* was sought by landing the free molecule, so a lower form may lie behind a barrier. A path may pass through such a form, and the values still count from the given one.", "the_layer_alone_in_rev-vdW-DF2": {"copies_by_their_bonds": {"N to 3 Mo": 11, "N to 4 Mo": 5}}, "search": "The learned potential PET-MAD began 18 scans and 40 guesses with the bonds half made, tried tops in 64 further arrangements of the spectators, and refined the lowest. DFT tried 2 of its lowest paths, and a lower one may exist. Moves between sites, of the spectators too, are taken to be faster than the step.", "known_errors": ["Against 15 barriers of small molecules on Ru, Rh, Ir and NiAl, derived from measurements (three are those of functionals that match molecular beams, one of them RPBE), the mean absolute error was 0.41 eV (46% of the mean size) in rev-vdW-DF2, 0.50 (55%) in r²SCAN+rVV10, 0.35 (39%) in optB88-vdW and 0.16 (18%) in RPBE. On average rev-vdW-DF2 put the 7 from the gas 0.56 eV (77%) too low, the 5 splittings on the surface 0.29 eV (31%) too low and the 3 recombinations 0.28 eV (22%) too high. In rev-vdW-DF2, 29 differences between them of over 0.2 eV (0.87 on average) were 58% off, and 86% had the right sign. So rev-vdW-DF2 missed our pass mark (0.2 eV and 25%, with differences under 50% off and 85% right in sign). RPBE met it. Trends between faces are barely tested. No measured case had a halogen, a precursor or a large ligand, or was on Mo or a silicide.", "In all 26 whole reactions that were checked against tabulated enthalpies (of metal halides, carbonyls and RuO₄), all four methods put the way from the gaseous precursor to the film too far uphill, by a mean 1.6 to 1.9 eV a molecule (47% to 57% of the mean size). Their spread doesn't show this error, and how it's shared among the steps is unknown.", "That check is of clean faces. Among spectators only two values were checked, water's binding among O on Ru and CO's barrier to burning among O on Rh (with 0.44 of a layer, against the measured 0.5), and the mean absolute error was 0.18 eV (20% of the mean size) in rev-vdW-DF2, 0.33 (37%) in r²SCAN+rVV10, 0.18 (21%) in optB88-vdW and 0.27 (30%) in RPBE. These are too few for a pass.", "A lower arrangement may exist. A fragment that is no step's reactant has seldom had such a start.", "Of 161 random states and tops on covered faces, a search twice as long from another seed found one lower by over 0.1 eV for 29 (18%), by 1.12 eV at most, and only a higher one for 25. It found one for 1 of the 2 that had none.", "In 14 random cases with no spin in the narrower cells, VASP's r²SCAN+rVV10 gave the saddles' heights over their two ends within 0.008 eV of this program's on average (1.0% of their mean size), and 0.04 eV at worst."], "outcome": "The top is a saddle that was converged on DFT's forces, with a negative curvature along its mode. DFT relaxations from its two sides gave the structures before and after it. Those could stop at 0.05 eV/Å, so either may be a shelf and no true minimum.", "top_above_the_reactants_eV": {"covered": {"rev-vdW-DF2": 1.34, "r²SCAN+rVV10": 1.44, "optB88-vdW": 1.29, "RPBE": 1.23, "range": "0.21 eV, 16% of their mean size (0.15 eV without RPBE)"}, "clean": {"rev-vdW-DF2": 0.55, "r²SCAN+rVV10": 0.54, "optB88-vdW": 0.53, "RPBE": 0.59}}, "top_above_the_free_molecule_eV": {"covered": {"rev-vdW-DF2": -3.84, "r²SCAN+rVV10": -4.49, "optB88-vdW": -3.72, "RPBE": -0.94, "range": "3.55 eV, 109% of their mean size (0.77 eV without RPBE)", "signs": "agree"}, "clean": {"rev-vdW-DF2": -5.59, "r²SCAN+rVV10": -6.23, "optB88-vdW": -5.42, "RPBE": -2.91}}, "rise_of_the_top_from_the_clean_face_eV": {"rev-vdW-DF2": 1.75, "r²SCAN+rVV10": 1.75, "optB88-vdW": 1.71, "RPBE": 1.98, "range": "0.27 eV, 15% of their mean size (0.04 eV without RPBE)", "signs": "agree"}, "entrance": "PET-MAD pressed the molecule through the layer onto the slab and lifted it off in several ways, and DFT relaxed only the highest point of the lowest one or two, with the height of its centre held and springs that keep its bonds from stretching far, which can raise it. A point whose layer then moved by over 0.8 Å is passed over, so the easiest way in may be lower. It lay 2.1 Å from the slab, and at -0.57 eV against the free molecule in rev-vdW-DF2. So no clear barrier over the gas was seen, but the potential may hide one further in.", "rates": {"about": "By transition-state theory, at kT/h over the highest in free energy of the top and the two sides, with no tunnelling, diffusion or count of equivalent paths. Where two fragments meet, a constant is per site, and is to be multiplied by both coverages. The adsorbate's atoms vibrate harmonically on a rigid slab, with imaginary modes and those under 50 cm⁻¹ raised to that, which understates the entropy of what is loosely bound. They leave out the layer's own vibrations and the entropy of its arrangements. The products apart have no energy here, so no rise to them is counted.", "°C": [200, 300, 400], "forward": {"rev-vdW-DF2_zero_point_change_to_the_top_eV": -0.04, "rev-vdW-DF2_prefactor_over_the_top_at_300_°C_per_s": "2.1e+13", "log10_rate_constant_per_s": {"rev-vdW-DF2": [-0.5, 2.0, 3.7], "r²SCAN+rVV10": [-1.7, 1.0, 2.9], "optB88-vdW": [0.0, 2.4, 4.1], "RPBE": [0.6, 2.9, 4.5], "range": [2.3, 1.9, 1.6], "range_without_RPBE": [1.7, 1.4, 1.2]}}, "from_the_gas": {"about": "Of an ideal gas that is trapped at every collision, and then either leaves or takes this step, on 15 sites a nm². It assumes a free way to where the path begins, which may be a ready hole in the layer, so the real chance may be orders of magnitude lower.", "collisions_per_site_and_s_at_10_Pa": [5100.0, 4700.0, 4300.0], "log10_chance_per_collision_if_the_way_in_is_free": {"rev-vdW-DF2": [0.0, 0.0, 0.0], "r²SCAN+rVV10": [0.0, 0.0, 0.0], "optB88-vdW": [0.0, 0.0, 0.0], "RPBE": [0.0, -0.1, -0.7], "range": [0.0, 0.1, 0.7], "range_without_RPBE": [0.0, 0.0, 0.0]}}}, "in_rev-vdW-DF2": {"apart": {"MoCp(CO)2(NO)*": "Mo to 3 Mo; C to 3 Mo (×2); O to 1 Mo; O to 2 Mo (×2); N to 2 Mo"}, "along_the_path": {"before": {"eV_against_the_top_on_the_structures_mesh": -0.69, "parting_Mo1–C14_Å": 2.47, "bonded": "Mo to 3 Mo; C to 3 Mo; O to 2 Mo (×2); C to 4 Mo; N to 2 Mo"}, "top": {"eV_against_the_top_on_the_structures_mesh": 0.0, "parting_Mo1–C14_Å": 2.95, "bonded": "Mo to 3 Mo; C to 3 Mo; O to 2 Mo (×2); C to 2 Mo; N to 2 Mo"}, "after": {"eV_against_the_top_on_the_structures_mesh": -0.46, "parting_Mo1–C14_Å": 3.93, "bonded": "Mo to 3 Mo; C to 3 Mo (×2); O to 2 Mo (×2); N to 2 Mo"}}, "at_the_top": {"bonds_to_the_slab_Å": {"Mo1–Mo(s)": [2.82, 2.91, 2.97], "C12–Mo(s)": [2.14, 2.28, 2.37], "O13–Mo(s)": [2.14, 2.31], "C14–Mo(s)": [2.02, 2.43], "N16–Mo(s)": [2.06, 2.08], "O17–Mo(s)": [2.16, 2.21]}, "own_bonds_Å": {"Mo1–C2": 2.37, "Mo1–C4": 2.37, "C2–C4": 1.42, "Mo1–C6": 2.37, "C4–C6": 1.43, "Mo1–C8": 2.4, "C6–C8": 1.41, "Mo1–C10": 2.37, "C2–C10": 1.43, "C8–C10": 1.43, "Mo1–C12": 1.97, "C12–O13": 1.34, "C14–O15": 1.21, "Mo1–N16": 2.05, "N16–O17": 1.45}, "bader_charge_e": -2.6, "bader_charges_e": {"Mo1": 1.21, "C2": -0.1, "C4": -0.12, "C6": -0.13, "C8": -0.1, "C10": -0.14, "C12": -0.22, "O13": -1.08, "C14": 0.36, "O15": -1.16, "N16": -0.7, "O17": -0.71}, "work_function_eV": {"the_layer_alone": 3.08, "with_it": 3.25}, "wavenumbers_cm-1": "149i 35 62 89 127 139 145 165 232 257 270 276 285 288 314 328 337 368 404 414 481 520 571 576 589 664 754 777 786 794 819 827 874 890 989 995 1042 1046 1112 1144 1240 1344 1354 1410 1422 1584 3127 3136 3149 3151 3163", "to_the_nearest_spectators_Å": ["H11–H(l) 1.93", "O13–N(l) 2.56", "O17–N(l) 2.60"], "structure_Å": "Mo1 0.00 0.00 2.23; C2 -0.71 -1.40 4.00; H3 -0.89 -2.46 3.81; C4 0.53 -0.84 4.38; H5 1.47 -1.37 4.50; C6 0.35 0.58 4.51; H7 1.13 1.30 4.73; C8 -1.01 0.88 4.23; H9 -1.45 1.87 4.19; C10 -1.66 -0.35 3.88; H11 -2.72 -0.47 3.66; C12 0.07 -1.76 1.34; O13 0.43 -3.00 1.69; C14 2.85 0.35 1.56; O15 2.83 0.02 2.73; N16 -1.07 1.54 1.40; O17 -0.24 2.71 1.63; Mo(s) -1.64 -0.91 -0.07; Mo(s) 0.35 1.55 -0.10; Mo(s) 1.19 -0.90 -0.26; Mo(s) -0.61 -3.34 -0.16; Mo(s) 2.00 -3.53 0.09; Mo(s) 3.12 1.50 -0.08; Mo(s) 3.85 -1.09 -0.13; Mo(s) -2.52 1.79 -0.08; Mo(s) -0.57 4.15 -0.01; H(l) -3.33 0.10 1.92; N(l) 1.66 -5.20 1.25; N(l) 1.00 4.94 1.15"}}, "doubts": ["Some of these results are doubtful; see the notes after them."], "notes_on_the_results": {"doubts": ["In rev-vdW-DF2 2 of 4 starts of MoCp(CO)2(NO)* on the clean face didn't stay as they were. The lowest of those became MoCpN(CO)2* + O*, 3.82 eV below the given state, which may be short-lived.", "On PET-MAD 39 of 112 starts of MoCp(CO)2(NO)* on the clean face broke up, so it may split as it lands. Its state is only the lowest that stayed whole."]}, "run_times": ["a search for a fragment's layers with the learned potential PET-MAD (158 atoms): 1,638 s on 16 vCPUs (AMD EPYC).", "anneals by molecular dynamics, and relaxations with a learned potential, and not DFT (132 atoms): 91 s on one shared H100.", "relaxations with a learned potential, and not DFT (132 atoms): 2 s on one shared H100.", "rev-vdW-DF2 relaxation of a slab in our DFT code, 5 runs (132 atoms): 108 to 463 s each on 16 vCPUs (AMD EPYC, Intel Xeon).", "rev-vdW-DF2 single point on a slab in our DFT code, with a search for lower electronic states, 3 runs (132 atoms): 90 to 723 s each on 16 vCPUs (AMD EPYC).", "a search for a fragment's poses with the learned potential PET-MAD (117 atoms): 1,291 s on 16 vCPUs (AMD EPYC).", "a search for a step's saddles with the learned potential PET-MAD, 2 runs (117 to 149 atoms): 1,773 to 3,735 s each on 16 vCPUs (AMD EPYC).", "a search for a fragment's poses among spectators with the learned potential PET-MAD (149 atoms): 2,332 s on 16 vCPUs (AMD EPYC).", "rev-vdW-DF2 search for a saddle and its ends in our DFT code, with the learned potential PET-MAD choosing the steps (149 atoms): 14,671 s on 16 vCPUs (Intel Xeon).", "r²SCAN+rVV10 single point on a slab in our DFT code, with a search for lower electronic states, 2 runs (132 to 149 atoms): 464 to 503 s each on 16 vCPUs (AMD EPYC).", "optB88-vdW single point on a slab in our DFT code, with a search for lower electronic states, 2 runs (132 to 149 atoms): 149 to 181 s each on 16 vCPUs (AMD EPYC, Intel Xeon).", "RPBE single point on a slab in our DFT code, with a search for lower electronic states, 2 runs (132 to 149 atoms): 142 to 152 s each on 16 vCPUs (AMD EPYC).", "a run of our DFT code that needed more memory (149 atoms): 717 s on 16 vCPUs (Intel Xeon).", "rev-vdW-DF2 single point on a slab in our DFT code, with a search for lower electronic states (149 atoms): 1,625 s on 32 vCPUs (Intel Xeon).", "rev-vdW-DF2 force constants of an adsorbate by finite differences in our DFT code, 3 runs (149 atoms): 1,464 to 2,416 s each on 16 vCPUs (AMD EPYC, Intel Xeon)."]}